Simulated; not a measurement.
{"material": "amorphous SiO₂/largely crystalline HfO₂ with an oxide layer of 50% Hg and 50% Ta", "family": "dipole layers between amorphous silica and largely crystalline hafnia", "design": {"dopant": "Hg", "codopant": "Ta", "share": 50}, "added_cations_1e14_per_cm2": {"Hg": 3.63, "Ta": 3.63}, "method": "Learned potentials made this structure. NEP89 quenched the two films, and PET-MAD relaxed them, and then, with every mass set to 25 u, melted the middle of the stack at 5000 K, held it at 3200 K for 4.5 ps, cooled it to 1400 K in 9 ps and then to 100 K, and relaxed it. r²SCAN at 500 eV (PAW, Γ point, dipole correction) then relaxed it for up to 12 steps, towards 0.12 eV/Å. Atoms tagged 0 stayed where the potentials put them, and those tagged 2 moved as one body. The undoped stacks' and crystalline oxides' values were calculated beforehand in the DFT code, with the same PAW files. A threshold shift is the vacuum step of a blank, which is the same stack with a layer of HfO₂, less this stack's.", "check_against_measurements": "This method missed its check: for six elements, differences between mean shifts were 0.32 V off, where 0.25 was allowed and predicting no change gives 0.44. That supports a large change's direction, and not its size. The other quantities are unchecked. No measured shift was compared for Hg.", "limits": "There is no silicon channel, gate metal or fixed charge, and the layer was put at the interface by hand. The potentials have no explicit long-range electrostatics. PET-MAD's energies favour large dipoles more than r²SCAN's do, so it probably exaggerates differences between layers. The slab's free faces can set its gap. The melt's height is fixed by an assumed volume for each oxide, which the added thickness mostly repeats.", "note": "This is one small glass. Its step scatters from glass to glass by 0.6 to 1.2 V, depending on the layer, so only the mean of many is a prediction. A state's shares are as the DFT code divides it among the atoms, and another division would give other shares.", "zero_of_the_shifts": "The blank only adds HfO₂ to HfO₂, which should shift nothing, yet its vacuum step lies 0.26 ± 0.05 V from that of the stack with no layer, for an unknown cause. So the zero of these shifts is unsure by about that much, and those from the blank were mostly more negative than the measured ones.", "r2SCAN": {"vacuum_step_hafnia_less_silica_eV": -2.094, "slab_gap_eV": 0.568, "highest_filled_state_shares": {"O": 0.94, "Si": 0.06, "Hf": 0.0, "Hg": 0.0, "Ta": 0.0}, "lowest_empty_state_shares": {"O": 0.48, "Si": 0.02, "Hf": 0.0, "Hg": 0.49, "Ta": 0.01}, "threshold_shift_V": 0.24, "largest_force_left_eV_per_angstrom": 0.465, "dopants": {"Hg": {"effective_coordination_number": 2.18, "oxygen_bond_angstrom": 2.079, "share_of_its_oxygens_on_Si": 0.57, "share_of_its_oxygens_on_Hf": 0.14}, "Ta": {"effective_coordination_number": 4.97, "oxygen_bond_angstrom": 1.931, "share_of_its_oxygens_on_Si": 0.24, "share_of_its_oxygens_on_Hf": 0.59}}, "Si_O_Si_bridges": 42, "oxygens_on_one_Si": 12, "O_O_bonds": 0}, "structure_from_the_learned_potentials": {"cell_angstrom": [10.5, 10.5, 29.0], "elements": "O O O O O O O O O O Si O O Si O Si O Si Si Si O O Si O Si Si O O O O O O O O O Si Si Si Si O O O O Si Si Si Si O O O O O O Si O Si Si Si O Si Si O O O Si O O O O O O O Hf O O Hf O O O Hf Hf O Hf O Hf Hf Hf Hf O Hf O O Hf O O O Hf Hf Hf O O O O O O O O O O O O Hf Hf O Hf Hf O O O Hf O O Hf O O O O O Hf O O O O O O Hf O O Hf O O O O Hf Hg Ta Ta Ta O O Ta O O O O O O O Hg O O O O Hg Hg O", "tags": "0000001010011001100101110011100000010111111100110101001010111010101111111112112222111122112121221122222111122212112212111111212121221221221122221111111111111111111111", "positions_angstrom": [[5.554, 1.892, 6.047], [6.562, 4.452, 5.538], [10.26, 9.547, 7.484], [0.335, 1.472, 8.603], [4.855, 10.169, 7.411], [3.696, 0.195, 5.07], [7.342, 5.879, 12.734], [0.95, 10.071, 5.157], [3.025, 8.194, 10.229], [6.982, 8.707, 7.512], [5.445, 3.518, 6.341], [0.043, 3.163, 18.545], [5.436, 2.248, 10.276], [2.313, 3.588, 5.974], [0.058, 5.784, 7.75], [3.494, 7.052, 9.197], [2.383, 5.474, 12.229], [0.138, 5.9, 6.135], [1.889, 1.726, 8.206], [3.521, 5.085, 13.329], [4.656, 7.613, 8.316], [2.246, 6.74, 8.23], [6.678, 4.822, 16.653], [7.764, 3.466, 9.372], [2.177, 0.62, 5.531], [10.296, 10.442, 8.813], [7.778, 1.469, 11.049], [9.548, 10.383, 12.387], [7.076, 1.09, 8.439], [8.821, 9.131, 5.454], [3.919, 3.954, 5.883], [5.776, 3.847, 7.931], [0.394, 7.495, 5.785], [2.238, 0.575, 7.139], [6.264, 9.827, 5.271], [5.805, 8.941, 11.334], [7.304, 8.705, 5.899], [3.877, 1.974, 10.597], [0.925, 6.197, 9.008], [7.565, 4.921, 15.273], [9.016, 10.155, 9.735], [6.502, 5.427, 10.149], [5.624, 7.357, 11.391], [2.624, 4.813, 10.769], [7.601, 5.665, 5.981], [6.919, 4.729, 8.735], [8.431, 10.5, 11.226], [3.56, 0.94, 11.766], [7.612, 5.646, 7.603], [3.769, 5.657, 9.967], [9.173, 5.46, 5.534], [9.234, 6.83, 14.295], [2.057, 3.175, 7.522], [10.387, 9.056, 5.941], [1.055, 9.875, 9.697], [5.102, 0.3, 5.927], [6.095, 5.862, 11.678], [5.566, 8.991, 8.277], [1.243, 4.885, 9.916], [1.488, 8.608, 10.554], [6.978, 2.032, 9.705], [7.103, 7.134, 5.444], [4.941, 5.061, 12.513], [1.957, 2.213, 5.108], [7.714, 6.253, 14.298], [1.336, 4.87, 5.624], [5.608, 9.472, 9.818], [6.975, 3.455, 17.459], [3.154, 3.353, 11.042], [0.501, 7.359, 10.091], [3.024, 1.536, 9.306], [7.319, 9.383, 11.688], [3.299, 9.85, 16.261], [3.536, 7.942, 17.165], [10.374, 6.145, 18.901], [1.398, 7.282, 22.397], [3.035, 8.884, 14.516], [2.935, 2.94, 18.741], [8.397, 5.916, 23.873], [10.148, 4.617, 23.502], [4.9, 2.033, 22.4], [4.9, 5.914, 23.869], [10.062, 4.618, 19.959], [8.474, 2.095, 20.299], [9.96, 0.857, 19.629], [6.662, 6.238, 19.622], [6.646, 9.866, 23.499], [6.65, 4.62, 23.5], [2.586, 1.576, 16.541], [6.608, 9.952, 19.923], [6.646, 8.393, 22.107], [8.442, 9.622, 15.789], [1.397, 2.031, 22.401], [1.448, 4.344, 20.546], [1.396, 8.722, 23.922], [8.396, 0.664, 23.876], [3.467, 6.008, 16.531], [10.016, 8.001, 19.539], [10.146, 9.868, 23.5], [3.149, 3.143, 22.116], [10.148, 3.143, 22.114], [8.395, 8.723, 23.919], [4.901, 3.473, 23.926], [9.1, 8.199, 17.674], [0.367, 9.662, 18.732], [6.502, 8.352, 18.701], [2.972, 10.083, 18.335], [4.894, 0.664, 23.872], [10.148, 8.393, 22.11], [3.148, 8.394, 22.11], [4.538, 9.732, 20.165], [8.397, 7.281, 22.395], [3.314, 4.64, 20.016], [8.321, 7.188, 20.366], [4.897, 7.282, 22.395], [3.149, 4.617, 23.502], [8.683, 9.799, 20.05], [1.398, 5.912, 23.87], [1.971, 4.65, 16.73], [3.305, 0.925, 19.78], [7.984, 4.58, 19.809], [1.368, 1.377, 20.272], [7.119, 8.326, 16.725], [4.883, 2.079, 20.337], [8.398, 3.474, 23.927], [3.124, 6.034, 18.686], [10.145, 5.864, 21.914], [5.07, 4.934, 16.448], [8.398, 2.031, 22.402], [5.482, 9.688, 16.357], [1.397, 3.471, 23.93], [3.14, 0.615, 21.915], [6.597, 0.942, 18.746], [3.148, 5.866, 21.916], [10.143, 0.615, 21.917], [3.355, 8.139, 19.283], [4.897, 8.722, 23.923], [6.645, 0.616, 21.916], [6.722, 2.924, 19.375], [5.398, 4.537, 19.652], [1.395, 0.663, 23.874], [6.649, 5.865, 21.912], [6.65, 3.144, 22.113], [3.146, 9.869, 23.5], [9.188, 2.416, 14.899], [1.525, 3.026, 17.405], [2.329, 2.037, 14.582], [10.01, 9.789, 16.913], [0.668, 2.686, 15.511], [1.137, 9.718, 16.066], [3.04, 9.99, 13.009], [1.517, 0.909, 13.425], [3.403, 6.079, 14.565], [4.766, 9.394, 12.468], [4.86, 7.101, 20.312], [1.635, 8.975, 12.124], [7.006, 6.175, 17.561], [3.767, 0.743, 14.591], [9.567, 3.548, 12.099], [3.167, 3.569, 13.901], [6.734, 7.331, 15.034], [9.62, 0.992, 17.578], [1.556, 7.818, 20.233], [9.468, 8.609, 13.361], [6.391, 0.742, 15.364], [7.314, 2.136, 14.311]]}, "structure_after_r2SCAN": {"cell_angstrom": [10.5, 10.5, 29.0], "elements": "O O O O O O O O O O Si O O Si O Si O Si Si Si O O Si O Si Si O O O O O O O O O Si Si Si Si O O O O Si Si Si Si O O O O O O Si O Si Si Si O Si Si O O O Si O O O O O O O Hf O O Hf O O O Hf Hf O Hf O Hf Hf Hf Hf O Hf O O Hf O O O Hf Hf Hf O O O O O O O O O O O O Hf Hf O Hf Hf O O O Hf O O Hf O O O O O Hf O O O O O O Hf O O Hf O O O O Hf Hg Ta Ta Ta O O Ta O O O O O O O Hg O O O O Hg Hg O", "tags": "0000001010011001100101110011100000010111111100110101001010111010101111111112112222111122112121221122222111122212112212111111212121221221221122221111111111111111111111", "positions_angstrom": [[5.554, 1.892, 6.047], [6.562, 4.452, 5.538], [10.26, 9.547, 7.484], [0.335, 1.472, 8.603], [4.855, 10.169, 7.411], [3.696, 0.195, 5.07], [7.648, 5.774, 12.645], [0.95, 10.071, 5.157], [3.053, 8.164, 10.25], [6.982, 8.707, 7.512], [5.445, 3.518, 6.341], [0.872, 3.578, 18.521], [5.44, 2.372, 10.252], [2.313, 3.588, 5.974], [0.058, 5.784, 7.75], [3.498, 7.042, 9.184], [2.608, 5.582, 12.234], [0.138, 5.9, 6.135], [1.889, 1.726, 8.206], [3.79, 5.211, 13.293], [4.656, 7.613, 8.316], [2.236, 6.755, 8.235], [7.389, 5.319, 16.551], [7.762, 3.487, 9.383], [2.177, 0.62, 5.531], [10.296, 10.442, 8.813], [7.777, 1.631, 10.94], [9.547, 10.812, 12.38], [7.041, 1.014, 8.418], [8.821, 9.131, 5.454], [3.919, 3.954, 5.883], [5.776, 3.847, 7.931], [0.394, 7.495, 5.785], [2.238, 0.575, 7.139], [6.264, 9.827, 5.271], [5.88, 9.024, 11.371], [7.304, 8.705, 5.899], [3.885, 2.02, 10.557], [0.922, 6.213, 9.019], [8.244, 5.319, 15.141], [9.025, 10.184, 9.765], [6.577, 5.489, 10.125], [5.941, 7.436, 11.536], [2.689, 4.851, 10.785], [7.601, 5.665, 5.981], [6.919, 4.729, 8.735], [8.472, 10.649, 11.204], [3.71, 0.897, 11.655], [7.612, 5.646, 7.603], [3.829, 5.645, 9.927], [9.173, 5.46, 5.534], [9.794, 6.985, 13.715], [2.057, 3.175, 7.522], [10.387, 9.056, 5.941], [1.06, 9.882, 9.71], [5.102, 0.3, 5.927], [6.299, 5.915, 11.66], [5.566, 8.991, 8.277], [1.283, 4.939, 9.977], [1.533, 8.625, 10.562], [6.882, 2.069, 9.525], [7.103, 7.134, 5.444], [5.194, 5.027, 12.442], [1.957, 2.213, 5.108], [8.286, 6.531, 14.05], [1.336, 4.87, 5.624], [5.643, 9.432, 9.834], [7.774, 3.963, 17.323], [3.15, 3.366, 11.074], [0.519, 7.39, 10.106], [3.048, 1.567, 9.278], [7.328, 9.65, 11.765], [3.99, 10.251, 16.138], [4.322, 8.409, 17.001], [11.233, 6.702, 18.699], [2.294, 7.876, 22.216], [3.205, 9.13, 14.64], [3.852, 3.526, 18.649], [9.294, 6.51, 23.691], [11.044, 5.211, 23.32], [5.797, 2.627, 22.219], [5.797, 6.507, 23.688], [10.944, 5.208, 19.816], [9.323, 2.632, 20.144], [10.83, 1.442, 19.483], [7.553, 6.776, 19.479], [7.542, 10.459, 23.318], [7.547, 5.214, 23.318], [3.429, 2.205, 16.48], [7.495, 10.48, 19.772], [7.543, 8.987, 21.926], [9.12, 10.156, 15.565], [2.293, 2.625, 22.22], [2.326, 4.901, 20.375], [2.293, 9.316, 23.741], [9.292, 1.258, 23.695], [4.155, 6.49, 16.384], [10.872, 8.57, 19.284], [11.042, 10.461, 23.319], [4.045, 3.736, 21.934], [11.044, 3.737, 21.932], [9.291, 9.316, 23.738], [5.798, 4.067, 23.745], [9.928, 8.748, 17.402], [1.156, 10.284, 18.429], [7.359, 8.927, 18.456], [3.799, 10.564, 18.172], [5.791, 1.258, 23.69], [11.044, 8.986, 21.928], [4.044, 8.988, 21.928], [5.42, 10.283, 19.982], [9.294, 7.875, 22.213], [4.215, 5.195, 19.906], [9.212, 7.762, 20.166], [5.793, 7.875, 22.214], [4.045, 5.211, 23.321], [9.565, 10.344, 19.865], [2.295, 6.506, 23.689], [2.615, 5.244, 16.706], [4.21, 1.46, 19.604], [8.864, 5.121, 19.635], [2.279, 1.878, 20.051], [7.911, 8.752, 16.524], [5.76, 2.654, 20.172], [9.295, 4.068, 23.745], [4.002, 6.566, 18.557], [11.042, 6.458, 21.733], [5.792, 5.454, 16.341], [9.294, 2.624, 22.22], [6.166, 10.074, 16.078], [2.294, 4.065, 23.748], [4.037, 1.209, 21.734], [7.404, 1.474, 18.611], [4.044, 6.46, 21.734], [11.04, 1.209, 21.735], [4.228, 8.662, 19.129], [5.794, 9.315, 23.742], [7.541, 1.209, 21.734], [7.578, 3.456, 19.268], [6.295, 5.096, 19.499], [2.291, 1.256, 23.693], [7.546, 6.459, 21.731], [7.547, 3.738, 21.931], [4.043, 10.462, 23.319], [9.705, 3.069, 15.385], [2.397, 3.578, 17.395], [2.639, 2.173, 14.608], [10.685, 10.474, 16.711], [1.243, 3.114, 15.671], [1.807, 10.852, 15.859], [3.136, 10.099, 13.006], [1.778, 1.107, 13.376], [3.932, 6.32, 14.432], [4.804, 9.361, 12.499], [5.771, 7.678, 20.134], [1.71, 9.051, 12.133], [7.816, 6.688, 17.373], [4.155, 0.949, 14.403], [7.985, 3.233, 12.334], [3.406, 3.746, 13.92], [7.479, 7.734, 14.788], [10.097, 1.539, 17.466], [2.411, 8.434, 20.023], [9.794, 8.933, 13.139], [6.999, 1.223, 15.291], [7.9, 2.814, 14.476]]}, "run_times": ["melt and quench of 2 cells with the learned potential PET-MAD, 64 runs (166 atoms): 2,967 to 5,848 s each on 4 vCPUs (AMD EPYC, Intel Xeon).", "r²SCAN relaxation, 120 runs (166 atoms): 178 to 1,209 s each on 16 vCPUs (AMD EPYC, Intel Xeon).", "HSE06 single point, 3 runs (166 atoms): 631 to 930 s each on 16 vCPUs (AMD EPYC, Intel Xeon)."]}